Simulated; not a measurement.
{"formula": "Rb2CuPtO4", "space_group": "Amm2", "property": "magnetic ground state among collinear orders", "method": {"name": "r²SCAN", "program": "dft", "known_error": "On insulators without a U in our tests, it told rightly whether a magnet has a net moment or is an antiferromagnet in 124 of 135, missed measured ordered moments by 0.4 μB on average, and gave an order to 9 of 22 that really have none. Its competing phases and elements may have used any of our builds. Put on one zero, their energies agreed within 0.13 meV per atom in nine of ten, but about one magnetic run in fifty ended in another state."}, "notes": ["The moments are spins alone, and a site's is that within a sphere whose radius is about 0.4 of its atom's shortest bond.", "A label such as O1 counts that element's sites, in the structure's order.", "The values with spin–orbit coupling rest on a further run, with no atom moved and the spins started along c. All the others leave it out.", "r²SCAN binds monovalent Cu in oxides too weakly against divalent Cu and the metal, by about 0.1 eV for each Cu atom in our test against measurement. So it makes Cu₂O unstable against CuO and Cu, though the real one is stable.", "The magnetic orders were compared without spin–orbit coupling, which is strong on Pt, and can change which is lowest."], "caution": "Some of these results are doubtful; see the notes after them.", "values": {"magnetic_order": "antiferromagnetic", "kind_of_order_is_decided_in_this_method": true, "net_moment_μB_per_formula_unit": 0.0, "site_moments_μB": {"Pt": [0.37, -0.37], "O1": [0.1, -0.1], "O2": [0.08, -0.08]}, "with_spin_orbit": {"sizes_of_spin_moments_μB": {"Pt": 0.34}}, "without_it_on_the_same_k_points": {"sizes_of_spin_moments_μB": {"Pt": 0.37}}, "list_of_orders": [{"order": "the ground state's order (spins opposed in none of the Pt–Pt pairs at 4.83 Å, all at 5.77 Å and all at 6.41 Å)", "energy_meV_per_magnetic_atom": -28}, {"order": "spins opposed in none of the Pt–Pt pairs at 4.83 Å, all at 5.77 Å and none at 6.41 Å", "energy_meV_per_magnetic_atom": -27}, {"order": "spins opposed in all of the Pt–Pt pairs at 4.83 Å, all at 5.77 Å and half at 6.41 Å", "energy_meV_per_magnetic_atom": -26}, {"order": "parallel spins", "energy_meV_per_magnetic_atom": 0}]}, "structure": {"cell": {"a": 5.773, "b": 4.827, "c": 11.863}, "sites": [["Rb", "2a", 0, 0, 0], ["Rb", "2b", 0.5, 0, 0.3868], ["Cu", "2a", 0, 0, 0.6929], ["Pt", "2b", 0.5, 0, 0.688], ["O", "4c", 0.2272, 0, 0.587], ["O", "4c", 0.2352, 0, 0.7946]], "relaxed_in": "r²SCAN", "starting_structure": "a calculated one from the Open Quantum Materials Database"}, "ground_state": {"method": "r²SCAN", "program": "dft", "energy_above_hull_meV_per_atom": 62}, "notes_on_the_results": {"notes": ["By their coarse meshes of k-points, the list's energies can be several meV off.", "Spins are parallel out to 4.83 Å, and opposed in all of the Pt–Pt pairs at 5.77 Å and in all at 6.40 Å. The spins form alternating (102) layers, 4.1 Å apart.", "This is the lowest state found from eight collinear starts. The list's distances and energies, per Pt, are from rougher runs with fewer k-points, on the structure relaxed from parallel spins. With the two compared states relaxed and with the full k-points, this state lies 28 meV per Pt below parallel spins. The list leaves out further states, from +0.4 up.", "Without a U, the gap in r²SCAN of a compound with moments on an open d shell can be several times too narrow."]}}